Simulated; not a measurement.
{"material": "Ta₂Ni on 6H-SiC(000-1)", "family": "contacts to silicon carbide", "design": {"semiconductor": "6H-SiC", "face": "(000-1)", "contact": "Ta2Ni"}, "name": "Ta₂Ni on 6H-SiC(000-1)", "semiconductor": "6H-SiC", "semiconductor_face": "(000-1)", "contact": "Ta2Ni", "contact_structure": "relaxed from COD 1524530", "contact_space_group": "I4/mcm", "spin": "none, so any magnetic order is left out", "terminating_element": null, "segregated_element": null, "method": "Periodic cells of alternating semiconductor and contact, each with two interfaces and its own orientation of the contact, which takes the strain. The learned potential PET-MAD chose each cell's endings and arrangement. Our DFT code then relaxed all but the semiconductor's middle in r²SCAN (PAW, 480 eV). A barrier joins r²SCAN's Fermi level to the bulk's HSE06 band edges through the electrostatic potential in that middle, with spin–orbit coupling in the valence edge. It is the named face's, and the interface energy is the mean of that face's and the opposite one's. The interface energy is against the bulk semiconductor and the strained contact, whose strain energy is the learned potential's, at the chemical potentials given, which are in the middle of any range that is left free, and against the pure element for any added atoms. That with no reservoir has each cell at the potentials that favour it least, of those that the two crystals allow. A relaxation has settled once its forces are under 0.12 eV/Å and the next step promises under 0.03 eV, or once they are under 0.35 eV/Å and two steps have gained under 0.03 eV.", "check_against_measurements": {"summary": "This method failed its comparison with measurements on such contacts. Against 8 published barriers of cleanly laid or reacted contacts on bare 6H-SiC, it was 0.39 eV off (root mean square), and 0.18 eV too high on average. Seven more, on oxygen-covered 3C-SiC, were 0.71 eV too low. Over all 15, the difference between two contacts was 0.51 eV off, which is worse than the 0.41 eV of predicting none, and had the right sign in only 12 of 23 pairs that differ by 0.2 eV or more. Most compounds, and interface energies, are unchecked. The calculated gaps are 0.11 to 0.14 eV under the measured ones in Hara's thesis (Kyoto University). So these values are this method's, and aren't known to be a real contact's.", "properties": {}}, "notes": ["on this polar face the barrier is rough, as the potential's slope in the semiconductor's middle is followed in a straight line to the face", "every interface is clean and at 0 K; the search lets the outer 3 to 4 Å of each crystal mix, which for a reactive metal can take up most or all of the contact, as that may be only 11 Å thick", "the search is short and can miss the lowest arrangement, and the barriers have no image lowering or band bending", "the k-mesh is shifted to leave out the zone's centre, so states at a band's very edge aren't sampled; a negative barrier means that the Fermi level lies in the band, and its size is rough", "VASP supplied the band edges' small steps from the k-mesh to the true extrema, and the spin–orbit shift", "the search could add or remove outer atoms, so the element that meets the contact needn't be the one that usually ends this face"], "caution": "Some of these results are doubtful; see the notes after them.", "electron_barrier_eV": 1.03, "hole_barrier_eV": 1.88, "hse06_band_gap_eV": 2.91, "interface_energy_J_per_m2": 1.77, "interface_energy_with_no_reservoir_J_per_m2": 2.14, "values_are": "means over the cells", "cells_without_a_result": 0, "barrier_standard_error_eV": 0.38, "barrier_standard_error_is": "from these cells' scatter", "chemical_potentials_against_the_elements_eV": {"Si": -0.36, "C": -0.36, "Ta": -0.19, "Ni": -0.38}, "cells": [{"contact_face": "(112)", "contact_strains_percent": [6.6, 5.5], "area_angstrom2": 49.2, "formula": "C45Ni13Si49Ta23", "electron_barrier_eV": 1.41, "hole_barrier_eV": 1.5, "interface_energy_J_per_m2": 1.31, "rough_electron_barrier_at_the_opposite_face_eV": 1.05, "k_mesh": [6, 4, 1], "largest_force_eV_per_angstrom": 0.101, "relaxation_settled": true, "thickest_mixed_layer_angstrom": 2.0, "contact_atoms": 36, "contact_atoms_over_3.6_angstrom_from_the_semiconductors": 12, "structure_from_the_learned_potential": {"lattice_angstrom": [[4.615, 2.664, 0.0], [-4.615, 7.993, 0.0], [-1.07, 2.054, 31.9]], "species": ["Ta", "Ta", "Ta", "Ni", "Ni", "C", "Ta", "Ta", "Ta", "Ta", "Ni", "C", "Ta", "C", "Ni", "Si", "Si", "Si", "Si", "Si", "Si", "C", "C", "C", "C", "C", "C", "Si", "Si", "Si", "Si", "Si", "Si", "C", "C", "C", "C", "C", "C", "Si", "Si", "Si", "Si", "Si", "Si", "C", "C", "C", "C", "C", "C", "Si", "Si", "Si", "Si", "Si", "Si", "C", "C", "C", "C", "C", "C", "Si", "Si", "Si", "Si", "Si", "Si", "C", "C", "C", "C", "C", "C", "Si", "Si", "Si", "Si", "Si", "Si", "C", "C", "C", "C", "C", "C", "Si", "Si", "Si", "Si", "Si", "Si", "C", "C", "C", "C", "C", "C", "Si", "Si", "Si", "Ni", "Si", "Si", "Si", "Ni", "Ni", "Si", "Ta", "Ta", "Ta", "Ta", "Ni", "Ta", "Ni", "Ta", "Ta", "Ta", "Ta", "Ta", "Ni", "Ni", "Ta", "Ta", "Ta", "Ta", "Ni", "Ni", "Ta"], "cartesian_positions_angstrom": [[-2.88, 5.908, -12.943], [1.241, 1.102, -12.43], [0.027, 3.881, -12.206], [1.782, 5.963, -12.266], [-0.739, 9.831, -12.101], [2.193, 2.943, -11.821], [-0.565, 7.091, -11.593], [3.361, 4.402, -10.762], [-2.109, 4.709, -10.354], [-3.681, 7.414, -10.23], [0.869, 5.304, -10.07], [-0.278, 3.63, -9.867], [1.541, 2.49, -9.881], [-1.659, 6.656, -9.7], [-1.264, 8.627, -9.769], [3.131, 3.578, -7.982], [-0.104, 3.619, -7.929], [1.528, 6.186, -7.946], [-1.553, 6.286, -7.857], [-0.02, 8.873, -7.852], [-3.034, 8.834, -7.831], [1.512, 2.697, -7.374], [0.006, 10.656, -7.235], [-0.029, 5.356, -7.253], [1.545, 7.984, -7.268], [3.062, 5.324, -7.248], [-1.527, 8.002, -7.13], [-3.072, 5.319, -5.356], [-1.531, 7.998, -5.285], [-1.542, 2.661, -5.362], [-0.001, 5.336, -5.351], [0.003, -0.0, -5.341], [1.534, 2.676, -5.406], [0.016, 8.885, -4.706], [1.532, 0.908, -4.725], [1.54, 6.213, -4.722], [-1.54, 6.209, -4.708], [3.068, 3.547, -4.741], [0.002, 3.551, -4.744], [0.0, 8.882, -2.831], [1.538, 0.888, -2.831], [1.538, 6.217, -2.831], [-1.538, 6.217, -2.831], [3.077, 3.553, -2.831], [0.0, 3.553, -2.831], [-1.538, 9.77, -2.204], [0.0, 1.776, -2.204], [0.0, 7.105, -2.204], [-3.077, 7.105, -2.204], [1.538, 4.441, -2.204], [-1.538, 4.441, -2.204], [-1.538, 9.77, -0.317], [0.0, 1.776, -0.317], [0.0, 7.105, -0.317], [-3.077, 7.105, -0.317], [1.538, 4.441, -0.317], [-1.538, 4.441, -0.317], [-3.077, 5.329, 0.307], [-1.538, 7.993, 0.307], [-1.538, 2.664, 0.307], [0.0, 5.329, 0.307], [0.0, 0.0, 0.307], [1.538, 2.664, 0.307], [-3.077, 5.329, 2.2], [-1.538, 7.993, 2.2], [-1.538, 2.664, 2.2], [0.0, 5.329, 2.2], [0.0, 0.0, 2.2], [1.538, 2.664, 2.2], [-1.538, 9.77, 2.831], [0.0, 1.776, 2.831], [0.0, 7.105, 2.831], [-3.077, 7.105, 2.831], [1.538, 4.441, 2.831], [-1.538, 4.441, 2.831], [-1.548, 9.77, 4.732], [0.001, 1.773, 4.732], [0.002, 7.109, 4.705], [-3.082, 7.103, 4.725], [1.541, 4.431, 4.714], [-1.528, 4.436, 4.709], [-0.012, 8.876, 5.344], [1.532, 0.879, 5.385], [1.543, 6.211, 5.308], [-1.526, 6.212, 5.332], [3.075, 3.56, 5.361], [0.003, 3.555, 5.368], [1.552, 6.212, 7.165], [-1.513, 6.202, 7.206], [-0.028, 8.902, 7.24], [0.01, 3.567, 7.271], [3.1, 3.556, 7.266], [-3.118, 8.846, 7.302], [-3.08, 5.331, 7.745], [1.547, 2.669, 7.853], [-1.55, 7.945, 7.876], [4.576, 2.634, 7.899], [-1.537, 2.7, 7.886], [0.04, 5.355, 7.88], [-2.956, 5.178, 9.564], [1.762, 2.721, 9.712], [-1.478, 7.772, 9.758], [-0.632, 10.05, 9.803], [-1.779, 3.074, 9.766], [0.334, 5.541, 9.798], [0.201, 1.24, 10.608], [0.29, 7.761, 11.274], [2.682, 4.037, 11.306], [-3.746, 7.26, 11.469], [-1.545, 5.81, 11.558], [0.064, 3.504, 11.623], [-1.959, 9.182, 12.02], [1.632, 5.92, 12.871], [-0.685, 7.213, 13.5], [-0.167, 1.103, 13.436], [1.746, 3.203, 13.464], [-3.403, 6.447, 13.76], [-0.686, 4.511, 14.175], [-1.75, 9.193, 14.901], [0.977, 7.048, 15.592], [2.434, 4.578, 15.497], [0.549, 2.515, 15.512], [-1.712, 6.525, 15.595], [-4.097, 7.849, 16.198], [-0.515, 4.574, 16.913], [2.22, 2.446, 17.57], [-0.956, 7.961, 17.608], [-2.815, 5.906, 17.615], [-0.611, 1.834, 17.549], [1.773, 5.918, 18.271]]}, "structure_relaxed_in_r2scan": {"lattice_angstrom": [[4.615, 2.664, 0.0], [-4.615, 7.993, 0.0], [-1.125, 2.17, 31.878]], "species": ["Ta", "Ta", "Ta", "Ni", "Ni", "C", "Ta", "Ta", "Ta", "Ta", "Ni", "C", "Ta", "C", "Ni", "Si", "Si", "Si", "Si", "Si", "Si", "C", "C", "C", "C", "C", "C", "Si", "Si", "Si", "Si", "Si", "Si", "C", "C", "C", "C", "C", "C", "Si", "Si", "Si", "Si", "Si", "Si", "C", "C", "C", "C", "C", "C", "Si", "Si", "Si", "Si", "Si", "Si", "C", "C", "C", "C", "C", "C", "Si", "Si", "Si", "Si", "Si", "Si", "C", "C", "C", "C", "C", "C", "Si", "Si", "Si", "Si", "Si", "Si", "C", "C", "C", "C", "C", "C", "Si", "Si", "Si", "Si", "Si", "Si", "C", "C", "C", "C", "C", "C", "Si", "Si", "Si", "Ni", "Si", "Si", "Si", "Ni", "Ni", "Si", "Ta", "Ta", "Ta", "Ta", "Ni", "Ta", "Ni", "Ta", "Ta", "Ta", "Ta", "Ta", "Ni", "Ni", "Ta", "Ta", "Ta", "Ta", "Ni", "Ni", "Ta"], "cartesian_positions_angstrom": [[-2.826, 5.934, -12.954], [1.319, 1.15, -12.451], [0.03, 3.904, -12.214], [1.842, 5.971, -12.27], [-0.687, 9.842, -12.136], [2.261, 2.958, -11.799], [-0.491, 7.071, -11.608], [3.403, 4.406, -10.76], [-2.058, 4.696, -10.374], [-3.592, 7.34, -10.336], [0.937, 5.26, -10.106], [-0.264, 3.612, -9.844], [1.549, 2.472, -9.868], [-1.632, 6.652, -9.705], [-1.185, 8.642, -9.825], [3.15, 3.602, -7.988], [-0.094, 3.616, -7.928], [1.529, 6.183, -7.968], [-1.549, 6.276, -7.853], [-0.033, 8.883, -7.866], [-3.049, 8.805, -7.851], [1.525, 2.685, -7.394], [-0.005, 10.656, -7.22], [-0.026, 5.353, -7.249], [1.529, 7.991, -7.28], [3.066, 5.336, -7.242], [-1.536, 7.996, -7.133], [-3.078, 5.321, -5.362], [-1.536, 7.996, -5.29], [-1.543, 2.663, -5.365], [-0.001, 5.336, -5.356], [-0.0, -0.003, -5.338], [1.536, 2.669, -5.403], [0.009, 8.883, -4.703], [1.531, 0.904, -4.721], [1.537, 6.216, -4.721], [-1.543, 6.209, -4.708], [3.066, 3.548, -4.738], [0.003, 3.55, -4.742], [0.0, 8.882, -2.831], [1.538, 0.888, -2.831], [1.538, 6.217, -2.831], [-1.538, 6.217, -2.831], [3.077, 3.553, -2.831], [0.0, 3.553, -2.831], [-1.538, 9.77, -2.204], [0.0, 1.776, -2.204], [0.0, 7.105, -2.204], [-3.077, 7.105, -2.204], [1.538, 4.441, -2.204], [-1.538, 4.441, -2.204], [-1.538, 9.77, -0.317], [0.0, 1.776, -0.317], [0.0, 7.105, -0.317], [-3.077, 7.105, -0.317], [1.538, 4.441, -0.317], [-1.538, 4.441, -0.317], [-3.077, 5.329, 0.307], [-1.538, 7.993, 0.307], [-1.538, 2.664, 0.307], [0.0, 5.329, 0.307], [0.0, 0.0, 0.307], [1.538, 2.664, 0.307], [-3.077, 5.329, 2.2], [-1.538, 7.993, 2.2], [-1.538, 2.664, 2.2], [0.0, 5.329, 2.2], [0.0, 0.0, 2.2], [1.538, 2.664, 2.2], [-1.538, 9.77, 2.831], [0.0, 1.776, 2.831], [0.0, 7.105, 2.831], [-3.077, 7.105, 2.831], [1.538, 4.441, 2.831], [-1.538, 4.441, 2.831], [-1.542, 9.765, 4.732], [-0.002, 1.774, 4.732], [-0.002, 7.111, 4.708], [-3.081, 7.109, 4.73], [1.54, 4.437, 4.712], [-1.53, 4.441, 4.711], [-0.003, 8.875, 5.351], [1.533, 0.888, 5.382], [1.539, 6.218, 5.305], [-1.531, 6.216, 5.335], [3.07, 3.555, 5.344], [0.004, 3.56, 5.359], [1.546, 6.218, 7.162], [-1.523, 6.214, 7.216], [-0.012, 8.9, 7.256], [0.004, 3.572, 7.261], [3.099, 3.542, 7.24], [-3.115, 8.854, 7.301], [-3.067, 5.326, 7.786], [1.538, 2.678, 7.858], [-1.545, 7.961, 7.886], [4.579, 2.642, 7.884], [-1.543, 2.675, 7.829], [0.027, 5.366, 7.877], [-2.897, 5.096, 9.616], [1.747, 2.772, 9.718], [-1.445, 7.854, 9.766], [-0.664, 10.147, 9.796], [-1.776, 2.985, 9.675], [0.31, 5.604, 9.779], [0.147, 1.326, 10.622], [0.307, 7.856, 11.284], [2.619, 4.112, 11.296], [-3.887, 7.356, 11.532], [-1.55, 5.983, 11.618], [-0.083, 3.622, 11.566], [-2.066, 9.25, 11.963], [1.611, 6.04, 12.894], [-0.674, 7.39, 13.526], [-0.24, 1.246, 13.435], [1.679, 3.302, 13.435], [-3.354, 6.587, 13.786], [-0.685, 4.609, 14.144], [-1.796, 9.336, 14.874], [0.997, 7.164, 15.6], [2.409, 4.67, 15.481], [0.522, 2.647, 15.501], [-1.672, 6.65, 15.601], [-4.125, 7.959, 16.164], [-0.511, 4.714, 16.917], [2.202, 2.582, 17.521], [-0.918, 8.105, 17.578], [-2.808, 6.038, 17.6], [-0.622, 1.958, 17.518], [1.802, 6.021, 18.232]]}}, {"contact_face": "(110)", "contact_strains_percent": [-3.0, -7.0], "area_angstrom2": 57.4, "formula": "C59Ni21Si64Ta36", "electron_barrier_eV": 0.64, "hole_barrier_eV": 2.27, "interface_energy_J_per_m2": 2.23, "rough_electron_barrier_at_the_opposite_face_eV": 0.62, "k_mesh": [4, 4, 1], "largest_force_eV_per_angstrom": 0.098, "relaxation_settled": true, "thickest_mixed_layer_angstrom": 0.5, "contact_atoms": 57, "contact_atoms_over_3.6_angstrom_from_the_semiconductors": 36, "structure_from_the_learned_potential": {"lattice_angstrom": [[6.153, 5.329, 0.0], [-7.692, 2.664, 0.0], [0.543, -1.277, 37.077]], "species": ["Ta", "Ta", "Ta", "Ta", "Ta", "Ta", "Ta", "Ta", "Ta", "C", "C", "C", "Ni", "Ni", "Ni", "Si", "Si", "Si", "Si", "Si", "Si", "Si", "C", "C", "C", "C", "C", "C", "C", "Si", "Si", "Si", "Si", "Si", "Si", "Si", "C", "C", "C", "C", "C", "C", "C", "Si", "Si", "Si", "Si", "Si", "Si", "Si", "C", "C", "C", "C", "C", "C", "C", "Si", "Si", "Si", "Si", "Si", "Si", "Si", "C", "C", "C", "C", "C", "C", "C", "Si", "Si", "Si", "Si", "Si", "Si", "Si", "C", "C", "C", "C", "C", "C", "C", "Si", "Si", "Si", "Si", "Si", "Si", "Si", "C", "C", "C", "C", "C", "C", "C", "Si", "Si", "Si", "Si", "Si", "Si", "Si", "C", "C", "C", "C", "C", "C", "C", "Si", "Si", "Si", "Si", "Si", "Si", "Si", "C", "C", "C", "C", "C", "C", "C", "Si", "Si", "Si", "Si", "Si", "Si", "Si", "Ni", "Ni", "Ni", "Ni", "Ni", "Ni", "Si", "Ta", "Ta", "Ta", "Ta", "Ta", "Ta", "Ta", "Ta", "Ta", "Ta", "Ta", "Ta", "Ni", "Ni", "Ni", "Ni", "Ni", "Ni", "Ta", "Ta", "Ta", "Ta", "Ta", "Ta", "Ta", "Ta", "Ta", "Ta", "Ta", "Ta", "Ni", "Ni", "Ni", "Ni", "Ni", "Ni", "Ta", "Ta", "Ta"], "cartesian_positions_angstrom": [[-1.943, 2.26, -11.911], [2.68, 3.156, -11.962], [4.786, 4.882, -11.854], [0.057, 3.999, -11.735], [-0.313, 6.695, -11.606], [-4.399, 3.244, -11.148], [0.444, 1.356, -10.464], [-2.911, 5.353, -10.013], [2.504, 5.638, -10.331], [-1.598, 0.885, -9.932], [-5.934, 2.695, -9.646], [0.985, 6.849, -9.634], [-1.611, 2.997, -9.531], [1.838, 3.283, -9.595], [-0.154, 5.128, -9.451], [-1.533, 0.864, -7.995], [-3.125, 3.548, -7.919], [3.108, 3.596, -7.858], [-1.537, 6.208, -7.876], [-6.152, 3.468, -7.858], [0.016, 3.519, -7.878], [1.512, 6.268, -7.784], [-3.076, 5.32, -7.276], [3.086, 5.37, -7.266], [1.555, 2.62, -7.308], [-1.546, 2.633, -7.299], [-1.565, 7.978, -7.259], [0.01, 5.313, -7.223], [-4.61, 2.683, -7.173], [-4.608, 2.675, -5.308], [-3.071, 5.324, -5.351], [-1.541, 2.659, -5.375], [-0.003, 5.321, -5.33], [-0.012, -0.002, -5.354], [1.543, 2.661, -5.362], [3.084, 5.343, -5.347], [-6.161, 3.555, -4.728], [3.079, 3.554, -4.746], [-3.063, 3.556, -4.723], [-1.541, 6.214, -4.729], [-1.538, 0.894, -4.73], [0.001, 3.542, -4.742], [1.538, 6.215, -4.721], [-6.153, 3.553, -2.831], [3.077, 3.553, -2.831], [-3.077, 3.553, -2.831], [-1.538, 6.217, -2.831], [-1.538, 0.888, -2.831], [0.0, 3.553, -2.831], [1.538, 6.217, -2.831], [0.0, 1.776, -2.204], [1.538, 4.441, -2.204], [-4.615, 4.441, -2.204], [4.615, 4.441, -2.204], [-3.077, 1.776, -2.204], [-1.538, 4.441, -2.204], [0.0, 7.105, -2.204], [0.0, 1.776, -0.317], [1.538, 4.441, -0.317], [-4.615, 4.441, -0.317], [4.615, 4.441, -0.317], [-3.077, 1.776, -0.317], [-1.538, 4.441, -0.317], [0.0, 7.105, -0.317], [-4.615, 2.664, 0.307], [-3.077, 5.329, 0.307], [-1.538, 2.664, 0.307], [0.0, 5.329, 0.307], [0.0, 0.0, 0.307], [1.538, 2.664, 0.307], [3.077, 5.329, 0.307], [-4.615, 2.664, 2.2], [-3.077, 5.329, 2.2], [-1.538, 2.664, 2.2], [0.0, 5.329, 2.2], [0.0, 0.0, 2.2], [1.538, 2.664, 2.2], [3.077, 5.329, 2.2], [0.0, 1.776, 2.831], [1.538, 4.441, 2.831], [-4.615, 4.441, 2.831], [4.615, 4.441, 2.831], [-3.077, 1.776, 2.831], [-1.538, 4.441, 2.831], [0.0, 7.105, 2.831], [0.001, 1.776, 4.717], [1.541, 4.441, 4.715], [-4.618, 4.44, 4.715], [4.615, 4.434, 4.717], [-3.078, 1.775, 4.716], [-1.537, 4.437, 4.716], [-0.002, 7.104, 4.717], [-6.154, 3.552, 5.353], [3.076, 3.549, 5.354], [-3.082, 3.554, 5.345], [-1.537, 6.21, 5.35], [-1.538, 0.881, 5.343], [0.007, 3.554, 5.348], [1.535, 6.217, 5.346], [-1.539, 0.878, 7.219], [1.528, 6.218, 7.225], [-3.085, 3.558, 7.223], [-1.534, 6.203, 7.232], [0.013, 3.557, 7.229], [-6.151, 3.548, 7.236], [3.073, 3.549, 7.238], [-1.537, 2.669, 7.805], [-1.533, 7.972, 7.855], [3.06, 5.331, 7.853], [-4.616, 2.657, 7.873], [-3.077, 5.336, 7.884], [0.006, 5.328, 7.894], [1.542, 2.657, 7.894], [-1.538, 2.683, 9.654], [-1.522, 7.944, 9.731], [3.044, 5.346, 9.729], [-4.616, 2.651, 9.762], [-3.069, 5.338, 9.78], [0.014, 5.33, 9.801], [1.535, 2.66, 9.796], [-1.53, 0.893, 10.222], [-3.076, 3.544, 10.329], [-0.017, 3.534, 10.371], [-6.162, 3.531, 10.392], [3.071, 3.589, 10.414], [-1.522, 6.181, 10.479], [1.542, 6.232, 10.482], [-1.464, 0.968, 12.012], [-2.84, 3.54, 12.19], [-6.27, 3.312, 12.242], [-0.392, 3.457, 12.216], [3.188, 3.895, 12.265], [-1.444, 5.993, 12.462], [1.572, 6.322, 12.462], [-0.137, 1.701, 13.587], [4.945, 4.83, 13.592], [-4.428, 3.08, 13.658], [-2.683, 1.513, 13.676], [-3.386, 5.268, 13.68], [0.272, 4.947, 13.686], [1.996, 2.321, 13.818], [-6.538, 2.21, 14.628], [2.626, 4.652, 14.73], [-1.795, 3.679, 14.71], [-1.333, 0.953, 15.998], [0.665, 2.733, 16.046], [-4.453, 4.484, 16.113], [-2.475, 6.252, 16.152], [-3.941, 1.838, 16.16], [0.18, 5.404, 16.328], [-6.533, 2.737, 17.474], [2.738, 4.503, 17.539], [-1.901, 3.605, 17.521], [5.031, 4.953, 18.408], [0.405, 4.034, 18.439], [-4.207, 3.178, 18.407], [-1.149, 5.835, 18.454], [1.939, 2.273, 18.397], [-2.645, 1.398, 18.399], [-3.448, 5.392, 19.324], [-0.354, 1.827, 19.318], [1.183, 6.288, 19.28], [-1.358, 7.192, 20.733], [1.721, 3.636, 20.724], [-2.895, 2.75, 20.7], [-0.898, 4.472, 20.725], [-5.514, 3.591, 20.731], [3.715, 5.366, 20.727], [1.186, 6.261, 22.078], [-3.414, 5.366, 22.176], [-0.395, 1.868, 22.161], [-1.086, 5.824, 23.04], [1.927, 2.29, 22.996], [-2.712, 1.402, 23.056], [0.411, 4.08, 23.07], [-4.197, 3.128, 23.046], [5.023, 4.942, 22.995], [-1.888, 3.625, 24.046], [-6.495, 2.724, 23.872], [2.708, 4.506, 23.953]]}, "structure_relaxed_in_r2scan": {"lattice_angstrom": [[6.153, 5.329, 0.0], [-7.692, 2.664, 0.0], [0.555, -1.246, 37.12]], "species": ["Ta", "Ta", "Ta", "Ta", "Ta", "Ta", "Ta", "Ta", "Ta", "C", "C", "C", "Ni", "Ni", "Ni", "Si", "Si", "Si", "Si", "Si", "Si", "Si", "C", "C", "C", "C", "C", "C", "C", "Si", "Si", "Si", "Si", "Si", "Si", "Si", "C", "C", "C", "C", "C", "C", "C", "Si", "Si", "Si", "Si", "Si", "Si", "Si", "C", "C", "C", "C", "C", "C", "C", "Si", "Si", "Si", "Si", "Si", "Si", "Si", "C", "C", "C", "C", "C", "C", "C", "Si", "Si", "Si", "Si", "Si", "Si", "Si", "C", "C", "C", "C", "C", "C", "C", "Si", "Si", "Si", "Si", "Si", "Si", "Si", "C", "C", "C", "C", "C", "C", "C", "Si", "Si", "Si", "Si", "Si", "Si", "Si", "C", "C", "C", "C", "C", "C", "C", "Si", "Si", "Si", "Si", "Si", "Si", "Si", "C", "C", "C", "C", "C", "C", "C", "Si", "Si", "Si", "Si", "Si", "Si", "Si", "Ni", "Ni", "Ni", "Ni", "Ni", "Ni", "Si", "Ta", "Ta", "Ta", "Ta", "Ta", "Ta", "Ta", "Ta", "Ta", "Ta", "Ta", "Ta", "Ni", "Ni", "Ni", "Ni", "Ni", "Ni", "Ta", "Ta", "Ta", "Ta", "Ta", "Ta", "Ta", "Ta", "Ta", "Ta", "Ta", "Ta", "Ni", "Ni", "Ni", "Ni", "Ni", "Ni", "Ta", "Ta", "Ta"], "cartesian_positions_angstrom": [[-1.905, 2.229, -11.955], [2.717, 3.11, -12.019], [4.799, 4.876, -11.923], [0.087, 4.014, -11.741], [-0.217, 6.752, -11.688], [-4.306, 3.255, -11.027], [0.455, 1.368, -10.482], [-2.978, 5.412, -9.946], [2.528, 5.641, -10.366], [-1.576, 0.891, -9.922], [-5.928, 2.703, -9.664], [0.986, 6.835, -9.651], [-1.603, 3.046, -9.614], [1.925, 3.255, -9.676], [-0.137, 5.146, -9.469], [-1.538, 0.864, -7.993], [-3.115, 3.554, -7.929], [3.075, 3.594, -7.854], [-1.526, 6.2, -7.872], [-6.153, 3.477, -7.863], [-0.005, 3.516, -7.911], [1.515, 6.267, -7.799], [-3.084, 5.33, -7.268], [3.076, 5.364, -7.246], [1.531, 2.621, -7.281], [-1.555, 2.629, -7.276], [-1.561, 7.976, -7.256], [0.013, 5.317, -7.212], [-4.608, 2.686, -7.18], [-4.61, 2.677, -5.321], [-3.078, 5.329, -5.358], [-1.546, 2.656, -5.372], [-0.003, 5.321, -5.334], [-0.013, -0.004, -5.358], [1.531, 2.657, -5.359], [3.077, 5.344, -5.346], [-6.161, 3.552, -4.718], [3.073, 3.554, -4.735], [-3.069, 3.559, -4.717], [-1.543, 6.214, -4.721], [-1.54, 0.89, -4.718], [-0.005, 3.545, -4.727], [1.534, 6.219, -4.711], [-6.153, 3.553, -2.831], [3.077, 3.553, -2.831], [-3.077, 3.553, -2.831], [-1.538, 6.217, -2.831], [-1.538, 0.888, -2.831], [0.0, 3.553, -2.831], [1.538, 6.217, -2.831], [0.0, 1.776, -2.204], [1.538, 4.441, -2.204], [-4.615, 4.441, -2.204], [4.615, 4.441, -2.204], [-3.077, 1.776, -2.204], [-1.538, 4.441, -2.204], [0.0, 7.105, -2.204], [0.0, 1.776, -0.317], [1.538, 4.441, -0.317], [-4.615, 4.441, -0.317], [4.615, 4.441, -0.317], [-3.077, 1.776, -0.317], [-1.538, 4.441, -0.317], [0.0, 7.105, -0.317], [-4.615, 2.664, 0.307], [-3.077, 5.329, 0.307], [-1.538, 2.664, 0.307], [0.0, 5.329, 0.307], [0.0, 0.0, 0.307], [1.538, 2.664, 0.307], [3.077, 5.329, 0.307], [-4.615, 2.664, 2.2], [-3.077, 5.329, 2.2], [-1.538, 2.664, 2.2], [0.0, 5.329, 2.2], [0.0, 0.0, 2.2], [1.538, 2.664, 2.2], [3.077, 5.329, 2.2], [0.0, 1.776, 2.831], [1.538, 4.441, 2.831], [-4.615, 4.441, 2.831], [4.615, 4.441, 2.831], [-3.077, 1.776, 2.831], [-1.538, 4.441, 2.831], [0.0, 7.105, 2.831], [-0.004, 1.777, 4.72], [1.536, 4.442, 4.716], [-4.623, 4.442, 4.717], [4.61, 4.436, 4.718], [-3.083, 1.776, 4.718], [-1.542, 4.439, 4.719], [-0.006, 7.105, 4.719], [-6.16, 3.553, 5.352], [3.07, 3.551, 5.35], [-3.088, 3.556, 5.341], [-1.542, 6.212, 5.348], [-1.544, 0.881, 5.341], [0.002, 3.556, 5.347], [1.53, 6.218, 5.344], [-1.55, 0.88, 7.223], [1.521, 6.22, 7.228], [-3.096, 3.559, 7.225], [-1.541, 6.208, 7.236], [0.005, 3.558, 7.234], [-6.16, 3.548, 7.243], [3.064, 3.551, 7.24], [-1.548, 2.669, 7.795], [-1.544, 7.977, 7.857], [3.051, 5.332, 7.852], [-4.628, 2.658, 7.87], [-3.086, 5.338, 7.872], [-0.002, 5.333, 7.885], [1.534, 2.657, 7.889], [-1.56, 2.688, 9.646], [-1.541, 7.948, 9.746], [3.031, 5.347, 9.738], [-4.634, 2.651, 9.773], [-3.083, 5.338, 9.775], [0.001, 5.332, 9.802], [1.517, 2.659, 9.801], [-1.55, 0.901, 10.234], [-3.097, 3.551, 10.315], [-0.04, 3.537, 10.34], [-6.18, 3.528, 10.402], [3.058, 3.586, 10.412], [-1.54, 6.18, 10.466], [1.534, 6.233, 10.485], [-1.479, 1.037, 12.03], [-2.843, 3.559, 12.174], [-6.277, 3.344, 12.265], [-0.447, 3.442, 12.175], [3.192, 3.853, 12.269], [-1.477, 5.942, 12.443], [1.614, 6.324, 12.478], [-0.096, 1.733, 13.583], [4.969, 4.862, 13.563], [-4.409, 3.051, 13.611], [-2.649, 1.544, 13.721], [-3.359, 5.286, 13.667], [0.283, 4.882, 13.649], [2.045, 2.264, 13.922], [-6.503, 2.078, 14.549], [2.605, 4.705, 14.651], [-1.735, 3.713, 14.716], [-1.279, 0.953, 15.955], [0.669, 2.717, 16.102], [-4.393, 4.479, 16.145], [-2.459, 6.254, 16.172], [-3.899, 1.859, 16.165], [0.227, 5.389, 16.359], [-6.508, 2.722, 17.462], [2.75, 4.505, 17.502], [-1.888, 3.618, 17.542], [5.047, 4.952, 18.393], [0.423, 4.028, 18.471], [-4.183, 3.183, 18.432], [-1.129, 5.841, 18.476], [1.958, 2.268, 18.408], [-2.608, 1.402, 18.398], [-3.445, 5.412, 19.322], [-0.322, 1.804, 19.31], [1.208, 6.291, 19.234], [-1.324, 7.186, 20.739], [1.748, 3.639, 20.734], [-2.871, 2.723, 20.706], [-0.89, 4.486, 20.745], [-5.51, 3.599, 20.741], [3.726, 5.38, 20.729], [1.212, 6.256, 22.078], [-3.371, 5.331, 22.221], [-0.395, 1.911, 22.219], [-1.052, 5.829, 23.059], [1.953, 2.3, 22.999], [-2.696, 1.403, 23.074], [0.448, 4.098, 23.097], [-4.176, 3.11, 23.05], [5.045, 4.944, 22.97], [-1.867, 3.625, 24.108], [-6.497, 2.756, 23.887], [2.762, 4.501, 23.98]]}}], "notes_on_the_results": {"notes": ["in 1 of its 2 cells the two crystals have mixed, so the interface isn't abrupt: the barrier there is that of the mixed layer found, and not of the contact's own crystal and face, and the interface energy includes the heat of that reaction, as far as this thin cell and short search let it go", "the search could add or remove atoms at the chemical potentials given, as if from a reservoir, and the interface energy includes what that gained; had the two crystals been their only source, with pure elements left over, the same cells would give 2.14 J/m², or less if those elements reacted in turn"]}, "run_times": ["structure search with the learned potential PET-MAD, 2 runs (130 to 180 atoms): 360 to 703 s each on 16 vCPUs (AMD EPYC, Intel Xeon).", "r²SCAN relaxation in our DFT code, 2 runs (130 to 180 atoms): 280 to 320 s each on 16 vCPUs (Intel Xeon).", "r²SCAN single point in our DFT code (130 atoms): 1,244 s on 16 vCPUs (Intel Xeon).", "r²SCAN single point in our DFT code (180 atoms): 307 s on 16 vCPUs (Intel Xeon)."]}